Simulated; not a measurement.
{"property": "formation energy and charge levels of a defect in a 2D semiconductor or insulator", "host": "monolayer HfS₂ (1T)", "formula": "HfS2", "defect": "an adatom of In", "symbol": "In_ad", "series": ["Adatoms on monolayer HfS₂, with what is put in changing", "Monolayers with In as an adatom, with the host changing"], "method": "Plane-wave PAW DFT in our DFT code, on a free-standing monolayer that repeats only in its plane, with no symmetry and no vibrations. r²SCAN+rVV10 made 85 rough relaxations in a cell of 36 sites at one k-point, from different sites, remade bonds, random moves and net spins, and from the lowest neutral shapes among 120 relaxations in the learned potential PET-MAD and in another. r²SCAN+rVV10 relaxed the lowest few at each charge in the main cell of 108 sites at Γ, and HSE06, which has no dispersion here, relaxed the lowest few of those, and each charge's shape at the next. r²SCAN+rVV10 also tried HSE06's lowest. rev-vdW-DF2 relaxed only r²SCAN+rVV10's lowest, or failing that HSE06's. Each of these three functionals has its own lattice, which is held. Forces were brought under 0.025 eV/Å. The charges from −2 to +2 were tried. The screened hybrid is a single point on HSE06's structure. It is r²SCAN with a share of exact exchange that follows the sheet's calculated screening, from 10% at short range to 100% at long range. Spin–orbit coupling is only in the values that name it, which are single points with any moment along the normal. Each listed charge's lowest state in the main cell was tested by our DFT code's search for lower electronic states. A charged cell is corrected to a lone defect by our own form of the dielectric-slab correction (after Komsa and others, Phys. Rev. X 4, 031044), with r²SCAN+rVV10's static polarisabilities and the far atoms' potentials. The large cell has 192 sites.", "lab_check_and_known_error": "This kind missed its lab check for levels, sites and ionisation energies, and passed it for the type of doping. The levels were measured by tunnelling in Mo and W dichalcogenides on substrates, while these sheets are free, and are themselves uncertain by 0.1 to 0.35 eV. With spin–orbit shifts added, HSE06's one-electron levels missed 21 measured depths by 0.30 eV on average (14% of the gap, against a mark of 10%), mostly by being shallower, and ordered 87% of clearly different pairs rightly. Its charge transition levels missed 12 by 0.29 eV (15%), the screened hybrid's by 0.27 (14%), and both ordered only 55% rightly. HSE06 had the measured type of doping in 24 of 26 cases, and the site, shape or spin in 10 of 14, some of them measured on thicker crystals, and two hosts' ionisation energies missed by 3% on average. Before doubtful measurements were set aside those were 25 of 29, 10 of 15 and, for three hosts, 6%. No formation energy was checked against a measurement. In r²SCAN+rVV10, and mostly in Mo and W dichalcogenides, a cell about twice as large moved formation energies and levels by 0.02 eV on average (under 1% of the mean energy or gap), though a shallow carrier's can move by 0.2. In that functional VASP repeated 49 formation energies to 0.02 eV on average (0.7% of their mean size), and 99 levels to under 0.01 eV (0.3% of the gap). In 59 cases from across this kind, a search with three times the starts found an HSE06 state that was over 0.1 eV lower (4% of a typical gap) at 10 of 195 charges, by up to 0.85 eV, though at none in a Mo or W dichalcogenide.", "definitions": "A defect counts as named while its guests stay near their sites and no other atom leaves its own by most of a bond. Other defects of the same atoms, such as swaps, weren't searched in full. Charge transition levels are thermodynamic, between the lowest shapes and spins found at each charge, and include the weakly screened energy of charging a sheet in vacuum. Of the band gaps, only the screened hybrid's and G₀W₀'s have that energy too, so a level just beyond another method's edge (a negative depth) can be inside a free sheet's gap. The screened hybrid's depths can be a few tenths of an eV too large, as its gap is mostly wider than G₀W₀'s and lacks spin–orbit coupling. A substrate or a dielectric would narrow the gap, and make donors and acceptors shallower. A carrier spreads over the cell if its mean weight on the outer half of the atoms is over 60% of that on all. A charge that is only such a carrier isn't counted, and a method that doesn't hold a charge has no value for its levels. A defect that is positive at mid-gap acts as a donor, and one that is negative as an acceptor, while a neutral one may still be a deep trap. There two charges are given where a level lies within 0.1 eV, and a neutral defect's spread carrier counts as given up. The screening length is 2π times the in-plane polarisability. One-electron levels are Kohn–Sham eigenvalues above that method's valence band, aligned by the far atoms with no charge correction. They're among the ten bands on either side of the last filled one, less those that spread over the cell. Without spin or spin–orbit coupling each holds two electrons. HSE06's solid reservoirs have r²SCAN+rVV10's cells, which are scaled to its own minimum unless they hold layers, chains or molecules. In a limit that is rich in one of the host's elements, the monolayer sets the other's, and no further compound is considered. A method in which the monolayer is unstable against its elements has no such limits. Heights count from the bent sheet, and nearest atoms are in Å from the defect's middle, with z along the normal. Moments are Hirshfeld's. A small v is a vacancy.", "notes": ["At the charge -1, HSE06 didn't hold a further electron at the defect.", "At the charge -2, r²SCAN+rVV10 didn't hold a further electron at the defect.", "In the screened hybrid the charge +2 isn't listed as stable, since it's the lowest only at Fermi levels where the perfect sheet itself traps carriers, or within 0.05 eV of those."], "host_values": {"lattice_constants_Å": {"HSE06": [3.649], "r²SCAN+rVV10": [3.633], "rev-vdW-DF2": [3.629]}, "bonds_in_HSE06_Å": {"Hf–S": [2.55]}, "band_gap_eV": {"HSE06": 2.18, "screened hybrid": 3.05, "r²SCAN+rVV10": 1.63, "rev-vdW-DF2": 1.22, "r²SCAN+rVV10 with spin–orbit coupling": 1.56, "G₀W₀ from r²SCAN, on HSE06's structure": 3.04}, "valence_band_from_the_vacuum_eV": {"HSE06": -7.06, "screened hybrid": -7.5, "r²SCAN+rVV10": -6.71, "rev-vdW-DF2": -6.52, "r²SCAN+rVV10 with spin–orbit coupling": -6.64}, "static_screening_length_in_r²SCAN+rVV10_Å": 101.8, "carriers_trapped_by_the_perfect_sheet": {"about": "In the same cells and methods, the sheet with no defect was searched for a pair of holes or of electrons that traps itself, from joined atoms and broken bonds, and in HSE06 for a single carrier, from a few distortions. A positive depth means that they are lower trapped than in the band, and a negative one that the state is metastable. No barrier to trapping was calculated, and none of this was checked against a measurement.", "states": [{"carriers": "two holes", "structure_in_HSE06": "Of the host's atoms, these have drawn together: S–S from 3.65 to 2.09 Å. Of the host's atoms, these have drawn apart: Hf–S from 2.55 to 3.66 Å (×2). The sheet bends by 0.2 Å across the cell.", "transition": "(+2/0)", "above_the_valence_band_eV": {"HSE06": -0.27, "screened hybrid": 0.06, "r²SCAN+rVV10": -0.7}}]}, "formation_energy_eV_per_formula_unit": {"HSE06": -5.32, "r²SCAN+rVV10": -5.21, "rev-vdW-DF2": -4.72}}, "formation_energy_when_neutral_eV": {"caution": "Some of these results are doubtful; see the notes after them.", "from solid In (I4/mmm)": {"HSE06": 0.46, "r²SCAN+rVV10": 0.38, "rev-vdW-DF2": 0.08, "r²SCAN+rVV10 in the large cell": 0.4}, "notes_on_the_results": {"caution": ["A carrier spreads over the cell, so this value depends on the cell's size. In r²SCAN+rVV10 it moves by +0.06 eV from Γ to the zone's boundary."]}}, "energy_released_as_the_free_neutral_atom_joins_the_sheet_eV": {"HSE06": 1.85, "r²SCAN+rVV10": 2.27, "rev-vdW-DF2": 2.34, "r²SCAN+rVV10 in the large cell": 2.25}, "charge_with_the_Fermi_level_at_mid_gap": {"HSE06": "+1", "screened hybrid": "+1", "r²SCAN+rVV10": "+1", "rev-vdW-DF2": "+1"}, "charges_stable_within_the_gap": {"HSE06": [1, 0], "screened hybrid": [1, 0]}, "charge_transition_levels": [{"transition": "(+2/+1)", "caution": "Some of these results are doubtful; see the notes after them.", "from_the_vacuum_eV": {"HSE06": -7.54, "screened hybrid": -7.49, "r²SCAN+rVV10": -7.42, "r²SCAN+rVV10 with spin–orbit coupling": -7.41, "r²SCAN+rVV10 in the large cell": -7.43}, "above_the_valence_band_eV": {"HSE06": -0.48, "screened hybrid": 0.0, "r²SCAN+rVV10": -0.71, "r²SCAN+rVV10 with spin–orbit coupling": -0.77, "r²SCAN+rVV10 in the large cell": -0.72}, "below_the_conduction_band_eV": {"HSE06": 2.67, "screened hybrid": 3.05, "r²SCAN+rVV10": 2.33, "r²SCAN+rVV10 with spin–orbit coupling": 2.33, "r²SCAN+rVV10 in the large cell": 2.35}, "notes_on_the_results": {"caution": ["In HSE06 and the screened hybrid the perfect sheet's own level for trapped holes is deeper than this one or within 0.2 eV of it, so in this step the defect holds them little better, if at all. At the charge +2 the carrier is lower when spread over the cell in r²SCAN+rVV10, where a higher state that holds it is counted."]}}, {"transition": "(+1/0)", "caution": "Some of these results are doubtful; see the notes after them.", "from_the_vacuum_eV": {"HSE06": -5.16, "screened hybrid": -5.14, "r²SCAN+rVV10": -5.32, "rev-vdW-DF2": -5.52, "r²SCAN+rVV10 with spin–orbit coupling": -5.31, "r²SCAN+rVV10 in the large cell": -5.29}, "above_the_valence_band_eV": {"HSE06": 1.9, "screened hybrid": 2.36, "r²SCAN+rVV10": 1.39, "rev-vdW-DF2": 0.99, "r²SCAN+rVV10 with spin–orbit coupling": 1.33, "r²SCAN+rVV10 in the large cell": 1.42}, "below_the_conduction_band_eV": {"HSE06": 0.28, "screened hybrid": 0.7, "r²SCAN+rVV10": 0.24, "rev-vdW-DF2": 0.23, "r²SCAN+rVV10 with spin–orbit coupling": 0.24, "r²SCAN+rVV10 in the large cell": 0.21}, "notes_on_the_results": {"caution": ["A carrier spreads over the cell, so this is a shallow, band-like level whose depth is mostly set by the cell's size, above all in the screened hybrid. In r²SCAN+rVV10 it moves by +0.06 eV from Γ to the zone's boundary."]}}], "agreement_of_the_methods": "HSE06, r²SCAN+rVV10 and rev-vdW-DF2 agree on the sign of the formation energy from the elements, and span 0.38 eV, or 83% of the largest. HSE06, screened hybrid, r²SCAN+rVV10 and rev-vdW-DF2 agree on its charge at mid-gap. From the vacuum, the 3 functionals' (+2/+1) levels span 0.12 eV, or 5% of HSE06's gap. From the vacuum, the 4 functionals' (+1/0) levels span 0.38 eV, or 17% of HSE06's gap.", "states": [{"charge": 2, "method": "HSE06", "net_spin_μB": 1, "structure": "One In lies 1.66 Å beyond the sheet's outer plane of atoms, in line with a site of Hf along the normal, with 3 S at 2.62 Å and 1 Hf at 3.43 Å. The sheet bends by 0.2 Å across the cell.", "largest_moments_μB": ["In 0.55", "S 0.09", "S 0.09", "S 0.09"], "Bader_charges_e": ["In +1.08"], "one_electron_levels_in_the_gap_eV": {"HSE06": ["0.81: down, empty, 49% on In, 44% on S, 6% on Hf"], "r²SCAN+rVV10 with spin–orbit coupling": ["0.29: empty"]}, "charge_correction_eV": 2.18, "nearest_atoms": ["In 0.00 0.00 2.93", "S 0.00 2.01 1.25", "S 1.75 -1.00 1.25", "S -1.74 -1.00 1.24", "Hf 0.01 0.01 -0.50"]}, {"charge": 1, "method": "HSE06", "net_spin_μB": 0, "structure": "One In lies 2.17 Å beyond the sheet's outer plane of atoms, in line with a site of S on the sheet's far side along the normal, with 3 S at 3.00 Å.", "Bader_charges_e": ["In +0.80"], "one_electron_levels_in_the_gap_eV": {"HSE06": [], "r²SCAN+rVV10 with spin–orbit coupling": []}, "charge_correction_eV": 0.63, "nearest_atoms": ["In 0.00 0.00 3.53", "S 1.79 1.04 1.37", "S -0.01 -2.07 1.37", "S -1.80 1.04 1.37", "Hf 1.84 -1.07 -0.14", "Hf -0.01 2.13 -0.14", "Hf -1.86 -1.07 -0.13"], "next_states_found": [{"higher_by_eV": {"HSE06": 0.02}, "net_spin_μB": 0, "structure": "One In lies 2.21 Å beyond the sheet's outer plane of atoms, in line with a site of Hf along the normal, with 3 S at 3.02 Å and 1 Hf at 3.82 Å."}]}, {"charge": 0, "method": "HSE06", "net_spin_μB": 1, "structure": "One In lies 2.09 Å beyond the sheet's outer plane of atoms, in line with a site of S on the sheet's far side along the normal, with 3 S at 2.92 and 2.95 (×2) Å.", "Bader_charges_e": ["In +0.77"], "electrons_spread_over_the_cell": 1, "one_electron_levels_in_the_gap_eV": {"HSE06": [], "r²SCAN+rVV10 with spin–orbit coupling": []}, "nearest_atoms": ["In 0.00 0.00 3.45", "S 1.78 1.03 1.37", "S -0.02 -2.08 1.36", "S -1.82 1.04 1.36", "Hf 1.83 -1.07 -0.15", "Hf -0.02 2.13 -0.15", "Hf -1.87 -1.07 -0.14"], "next_states_found": [{"higher_by_eV": {"HSE06": 0.01}, "net_spin_μB": 1, "structure": "One In lies 2.13 Å beyond the sheet's outer plane of atoms, in line with a site of Hf along the normal, with 3 S at 2.95 (×2) and 2.97 Å and 1 Hf at 3.75 Å."}]}], "lowest_neutral_shapes_of_the_search": [{"method": "r²SCAN+rVV10, roughly, in the small cell", "above_the_lowest_eV": 0.0, "net_spin_μB": 1, "structure": "One In lies 2.03 Å beyond the sheet's outer plane of atoms, in line with a site of S on the sheet's far side along the normal, with 3 S at 2.89 Å."}, {"method": "r²SCAN+rVV10, roughly, in the small cell", "above_the_lowest_eV": 0.01, "net_spin_μB": 1, "structure": "One In lies 2.08 Å beyond the sheet's outer plane of atoms, in line with a site of Hf along the normal, with 3 S at 2.90 (×2) and 2.93 Å and 1 Hf at 3.68 Å."}], "run_times": ["r²SCAN+rVV10 single point in our DFT code (36 atoms): 14 s on 4 vCPUs (AMD EPYC).", "r²SCAN+rVV10 rough relaxations of the search, up to eight in turn, in our DFT code, 16 runs (37 atoms): 28 to 8,205 s each on 4 vCPUs (AMD EPYC, Intel Xeon).", "relaxations with a learned potential, and not DFT (37 atoms): 9 s on one shared H100.", "relaxations with the learned potential PET-MAD, and not DFT (37 atoms): 89 s on 16 vCPUs (AMD EPYC).", "r²SCAN+rVV10 single point in our DFT code, 5 runs (108 to 109 atoms): 39 to 152 s each on 16 vCPUs (AMD EPYC).", "r²SCAN+rVV10 relaxation in our DFT code, 12 runs (109 atoms): 55 to 580 s each on 16 vCPUs (AMD EPYC, Intel Xeon).", "HSE06 single point in our DFT code (108 atoms): 17 s on one H200.", "HSE06 relaxation in our DFT code, 4 runs (109 atoms): 16 to 25 s each on one H100.", "HSE06 relaxation in our DFT code, 4 runs (109 atoms): 11 to 16 s each on one H200.", "HSE06 search for a lower electronic state in our DFT code, 2 runs (109 atoms): 39 to 47 s each on one H100.", "r²SCAN+rVV10 search for a lower electronic state in our DFT code, 5 runs (109 atoms): 153 to 359 s each on 16 vCPUs (AMD EPYC, AMD EPYC 9R45, Intel Xeon).", "screened hybrid single point in our DFT code (108 atoms): 38 s on one H200.", "screened hybrid single point with a search for a lower electronic state in our DFT code (109 atoms): 96 s on one H100.", "rev-vdW-DF2 single point in our DFT code (108 atoms): 30 s on 16 vCPUs (AMD EPYC).", "rev-vdW-DF2 relaxation with a search for a lower electronic state in our DFT code, 3 runs (109 atoms): 75 to 789 s each on 16 vCPUs (AMD EPYC, Intel Xeon).", "r²SCAN+rVV10 spin–orbit single point in our DFT code (108 atoms): 22 s on one H100.", "r²SCAN+rVV10 spin–orbit single point with a search for a lower electronic state in our DFT code (109 atoms): 40 s on one H100.", "r²SCAN+rVV10 single point in our DFT code (192 atoms): 13 s on one H200.", "r²SCAN+rVV10 relaxation in our DFT code (193 atoms): 27 s on one H100.", "HSE06 search for a lower electronic state in our DFT code, 2 runs (109 atoms): 40 to 47 s each on one H200.", "screened hybrid single point with a search for a lower electronic state in our DFT code, 2 runs (109 atoms): 43 to 149 s each on one H200.", "r²SCAN+rVV10 spin–orbit single point with a search for a lower electronic state in our DFT code, 2 runs (109 atoms): 19 to 35 s each on one H200.", "r²SCAN+rVV10 relaxation in our DFT code, 2 runs (193 atoms): 15 to 20 s each on one H200.", "HSE06 search for a lower electronic state in our DFT code, in which at least one calculation stopped for want of memory (109 atoms): 1,921 s on 16 vCPUs (AMD EPYC).", "HSE06 search for a lower electronic state in our DFT code (109 atoms): 1,119 s on 60 vCPUs (AMD EPYC)."]}